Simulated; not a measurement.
{"formula": "SrPd2P2", "space_group": "I4/mmm", "property": "vacancy", "of": {"defect": "P vacancy", "charge": 0}, "method": {"name": "r²SCAN supercell, relaxed in a fixed cell", "program": "dft", "known_error": "In 25 pure metals the vacancy's energy was 0.3 eV from the measured one on average and up to 1.1 eV off; no alloy or metallic compound was checked, and of magnetic compounds only two oxides, whose O vacancies were 0.3 and 0.9 eV too high."}, "notes": ["It is in a supercell of 50 atoms that repeats every 9.5 Å.", "In the compound the chemical potential of P is at most its element's, and wherever it is lower, the vacancy costs less by as much."], "caution": "The crystal's structure or ground state is in some doubt; see the notes after the results.", "values": {"formation_energy_with_its_atom_put_in_its_element_eV": 1.82, "the_same_with_no_atom_moved_eV": 2.28, "element_as": "black P (space group Cmce; measured enthalpies usually start from red P or else from white P, which lies higher)", "change_of_net_moment_muB": 0.0}, "structure": {"cell": {"a": 4.25, "c": 9.768}, "sites": [["Sr", "2a", 0, 0, 0], ["Pd", "4d", 0, 0.5, 0.25], ["P", "4e", 0, 0, 0.3862]], "relaxed_in": "r²SCAN", "starting_structure": "a measured one from the Crystallography Open Database"}, "ground_state": {"method": "r²SCAN", "program": "dft", "energy_above_hull_meV_per_atom": 6, "magnetic_order": "none"}, "notes_on_the_results": {"notes": ["Relaxing moves the nearest atoms: 1 P by 0.10 Å outwards; 4 Pd by 0.35 Å outwards.", "A learned potential (PET-OMat) gave DFT its first guess, and found no other low minimum by pushing the atoms around this vacancy. From the undistorted crystal, DFT reached the same energy.", "The remaining notes are on the crystal's structure and ground state.", "Learned potentials relaxed some other structures of this formula and put them higher, and DFT didn't calculate them, so one may still be lower."]}, "run_times": {"this_property": ["The learned potential PET-OMat, relaxations of a supercell with a vacancy (49 atoms, 1 defect position): 28 s on 16 vCPUs (Intel Xeon).", "r²SCAN relaxation in a fixed cell, 3 runs (18 k-points): from 39 s (50 atoms, 4 steps) to 52 s (49 atoms, 6 steps) on 16 vCPUs (AMD EPYC), summing to 2.2 min.", "r²SCAN single point, 6 runs (49 atoms): from 29 s (18 k-points) to 3.7 min (180 k-points) on 16 vCPUs, summing to 8.2 min.", "r²SCAN single point, 2 runs (5 atoms): 11 s (180 k-points) and 48 s (1,800 k-points) on 4 vCPUs (AMD EPYC).", "Together these used 3.0 vCPU-hours.", "Its runs, timed or not, include those on the perfect crystal, but not any shared ones behind its element's energy."]}}